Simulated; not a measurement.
{"material": "amorphous Si₅₀La₄₀B₁₀ oxide", "nominal_atomic_percent": {"B": 3.64, "La": 14.55, "O": 63.64, "Si": 18.18}, "how_its_cells_were_made": "The learned potential PET-MAD-S 1.6 cooled 6 melts of about 99 atoms (starting temperature 4000 to 4400 K) at 110 to 120 K/ps, with its pressure corrected to DFT's, to 45% of their starting temperature, and then to 300 K in a few ps. VASP, in r²SCAN+rVV10 without spin, then relaxed each glass's atoms and volume at 0 K. Springs kept the hot anions from pairing. So fast a quench leaves more disorder than a real glass has, and the composition may really crystallise or unmix.", "cell": "Number 2 of 6. One cell's values scatter about the glass's.", "atoms_in_the_cell": {"B": 3, "La": 15, "O": 63, "Si": 18}, "structure": {"method": "A learned potential's quench, last relaxed in r²SCAN+rVV10 by our DFT code.", "cubic_cell_side_angstrom": 11.095, "positions_angstrom": {"B": [[0.47, 0.95, 7.05], [7.3, 5.25, 8.29], [4.73, 9.82, 6.0]], "La": [[7.52, 10.02, 5.79], [3.85, 10.99, 3.33], [8.31, 3.01, 6.09], [2.1, 3.25, 0.44], [11.05, 1.51, 3.77], [0.57, 7.01, 2.05], [1.74, 8.37, 5.31], [3.78, 1.62, 7.25], [6.27, 2.68, 10.86], [7.08, 9.87, 1.57], [10.04, 7.02, 7.1], [5.26, 6.2, 0.24], [8.98, 5.91, 10.54], [5.08, 6.26, 5.97], [9.95, 1.45, 10.45]], "O": [[8.55, 1.34, 4.19], [0.59, 8.82, 7.4], [7.8, 1.08, 9.8], [10.98, 6.42, 9.34], [3.72, 6.66, 1.74], [5.53, 8.69, 6.04], [5.26, 11.03, 6.36], [3.03, 10.4, 0.67], [1.02, 0.91, 0.21], [1.53, 0.14, 2.68], [2.04, 4.06, 5.33], [6.27, 0.09, 3.62], [8.47, 4.09, 2.72], [8.53, 7.73, 5.48], [6.57, 5.39, 3.77], [9.62, 2.88, 8.03], [0.61, 9.41, 0.93], [10.43, 2.44, 1.71], [10.47, 9.52, 9.71], [10.52, 3.55, 5.0], [6.41, 8.39, 10.61], [6.67, 10.21, 8.53], [3.2, 0.69, 9.33], [6.85, 4.82, 9.52], [5.51, 4.08, 1.68], [3.48, 9.89, 5.4], [11.0, 0.3, 8.14], [4.41, 8.94, 8.89], [2.37, 8.57, 2.96], [5.31, 10.72, 10.68], [8.69, 3.53, 0.13], [2.29, 7.59, 9.61], [10.73, 8.42, 3.93], [4.29, 4.25, 4.11], [6.38, 2.74, 3.9], [4.51, 6.33, 8.84], [4.16, 4.13, 10.23], [4.99, 8.87, 2.59], [0.42, 3.3, 9.74], [6.97, 4.75, 7.04], [9.22, 9.44, 7.41], [8.23, 9.19, 3.42], [3.16, 7.41, 7.01], [2.2, 5.13, 8.85], [0.41, 6.14, 5.15], [0.52, 0.45, 5.82], [4.05, 1.68, 0.6], [3.34, 1.85, 4.71], [1.6, 5.72, 0.23], [2.07, 3.24, 2.82], [9.05, 6.58, 3.27], [10.39, 5.09, 1.32], [5.72, 1.76, 8.56], [7.37, 6.19, 1.33], [9.8, 7.82, 0.65], [3.83, 7.07, 4.35], [1.04, 2.2, 7.37], [7.78, 0.97, 7.05], [8.22, 6.3, 8.32], [7.28, 1.37, 1.68], [0.21, 4.66, 7.21], [9.26, 10.47, 0.7], [4.15, 4.06, 7.43]], "Si": [[1.41, 6.21, 9.81], [7.18, 1.41, 3.29], [9.53, 3.74, 1.51], [6.98, 0.75, 8.45], [1.5, 10.78, 1.12], [0.53, 4.59, 5.58], [3.81, 0.37, 10.76], [3.81, 7.79, 2.88], [7.87, 5.62, 2.75], [3.79, 4.78, 8.79], [5.66, 4.07, 3.26], [3.5, 7.65, 8.54], [10.6, 9.8, 8.12], [5.74, 9.48, 9.65], [10.23, 9.3, 0.2], [2.92, 3.32, 4.18], [0.07, 3.32, 8.17], [9.17, 8.03, 4.03]]}}, "density": {"method": "The volume that VASP's r²SCAN+rVV10 gave after the learned potential's quench.", "known_error": "It was 4% from the measured density (root mean square) in 45 oxide glasses and dense films.", "g_per_cm3": 4.41}, "thermal_conductivity": {"method": "Calculated by the harmonic theory of Allen and Feldman, in r²SCAN+rVV10 without spin, by our plane-wave PAW DFT code. That relaxed the cell's atoms again at its volume, to 0.003 eV/Å, and found its force constants by perturbation theory, at 500 eV and Γ. They were interpolated to 4×4×4 wavevectors, with the long-ranged forces of the Born charges. A mode's diffusivity sums its couplings to the others by the heat flux, and we gave that sum's delta function a Gaussian's standard deviation of 1.2 meV, which is four spacings of the lower half of the modes. The modes have Bose–Einstein statistics, and the structure is frozen at every temperature. Anharmonicity, the long free paths of sound waves, any electrons' heat and a film's interfaces are left out.", "known_error": "It usually reads low, and it failed its check on films. For about 55 bulk oxide glasses at room temperature, it gave a median 0.8 of the measured value, and 0.65 to 1.1 for eight in ten. About a quarter of those were measured as diffusivities, which we multiplied by our own heat capacities. For 19 oxide and nitride films the median was 0.8 too, but that range was 0.5 to 1.6, and it predicted the changes between one laboratory's films no better than assuming none. In–Zn and In–Ga–Zn oxides read 0.45 to 0.75, and no oxide of Hf or Zr could be checked. Other temperatures are nearly unchecked, and the cold values can be much lower still, as Si₃N₄'s was at 100 K.", "cautions": ["Some of these results are doubtful; see the notes after them."], "at_300_k_w_per_m_k": 0.626, "along_x_y_and_z_at_300_k_w_per_m_k": [0.657, 0.607, 0.613], "by_temperature_w_per_m_k": {"100 K": 0.37, "150 K": 0.475, "200 K": 0.543, "250 K": 0.591, "300 K": 0.626, "400 K": 0.674, "500 K": 0.705, "600 K": 0.724}, "notes_on_the_results": {"cautions": ["In this cell, some interpolated modes away from Γ are imaginary, and are left out."]}}, "dielectric_response": {"method": "Perturbation theory in r²SCAN+rVV10 by our DFT code, on a shifted 2×2×2 mesh, with the ions' part from the harmonic modes at Γ. One soft mode can dominate that part in a cell.", "known_error": "These weren't themselves checked against measurements. In 356 oxide cells both constants were a median 2% above those of a method in VASP, whose static constant erred by about 25% against measured oxides. That one was 1.6 to 1.8 times too high for five of nine films with much La or Zr, and only 0.4 to 0.6 of the four highest measured constants, those of Nb₂O₅, SrTa₂O₆, LaLuO₃ and a bismuth borate.", "electronic_dielectric_constant": 3.17, "static_dielectric_constant": 17.1, "mean_born_charges_e": {"B": 2.13, "La": 4.06, "O": -1.99, "Si": 3.23}}, "run_times": ["r²SCAN+rVV10 relaxation, perturbation theory with a field and Allen–Feldman sums in our DFT code (99 atoms): 584 s on 16 vCPUs (AMD EPYC)."]}